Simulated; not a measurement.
{"title": "Later ligand exchange, on hydroxylated bixbyite In₂O₃(111), with 3.4 bridging OH per nm²: first In(NMe₂)₃ monomer binds at O–H and loses NMe₂ as HNMe₂; and in this step the grafted group loses NMe₂ as HNMe₂ to another O–H", "sort": "later ligand exchange", "process": "Steps of this sort occur in a precursor's half-cycle of atomic layer deposition. These molecules and this surface are one of many combinations that were calculated for comparison, and need not be a working process.", "equation": "O–H* + O–In(NMe₂)₂* → (O)₂In(NMe₂)* + HNMe₂", "notation": "A star marks what is bound to the surface. The atoms before a grafted atom count the surface's hydrogens that its ligands have taken, and it may be bonded to more. NMe₂ is dimethylamido.", "surface": "hydroxylated bixbyite In₂O₃(111), with 3.4 bridging OH per nm², carrying the product of O–H* + In(NMe₂)₃ → O–In(NMe₂)₂* + HNMe₂. Its In atom is bonded to two O of the face's own", "molecules": ["In(NMe₂)₃, tris(dimethylamido)indium", "HNMe₂, dimethylamine"], "series": [{"series": "on several surfaces: first In(NMe₂)₃ monomer binds at X–H and loses NMe₂ as HNMe₂; and in this step the grafted group loses NMe₂ as HNMe₂ to another X–H", "what_changes": "the surface", "here": "hydroxylated bixbyite In₂O₃(111), with 3.4 bridging OH per nm²"}, {"series": "on hydroxylated bixbyite In₂O₃(111), with 3.4 bridging OH per nm²: first InL₃ binds at O–H and loses L as HL; and in this step the grafted group loses L as HL to another O–H", "what_changes": "the ligand L", "here": "NMe₂"}, {"series": "on hydroxylated bixbyite In₂O₃(111), with 3.4 bridging OH per nm²: In(NMe₂)₃ monomer loses one NMe₂ after another, the first as it arrives from the gas", "what_changes": "the number of ligands already lost", "here": 1}], "method": {"slab": "The slab was cut from the bulk crystal, with 3 trilayers, of which the lowest is held. Water was split on it, at places that were sought with the learned potential PET-MAD and ranked in r²SCAN+rVV10. Its back has the same ending, which is held too. The cell has r²SCAN+rVV10's own lattice constants. For this record DFT relaxed all but the 49 held atoms of the slab's 156 (In₄₉C₄H₂₃N₂O₇₈), in a periodic cell of 14.32 by 14.32 Å at 120° (1.78 nm²) that is 27.5 Å high.", "dft": "Plane-wave PAW DFT in our DFT code, with a cutoff of 540 eV (around which the plane waves fade out), the Γ point alone, Gaussian smearing of 0.01 eV and a dipole correction. Each gas is one molecule in a box, at the same cutoff. Structures were converged on r²SCAN+rVV10's own forces, to 0.03 eV/Å unless a doubt says otherwise, by our optimiser, in which a learned potential only chooses the next point. Each energy is then a single point with a search for lower electronic states, magnetic ones included. The values in HSE06-D3(BJ), rev-vdW-DF2, RPBE and ωB97M-V are such single points on r²SCAN+rVV10's structures, and not those methods' own minima or saddles. RPBE has no dispersion term, so can put a state that dispersion binds, as it does a large adsorbed molecule, far too high.", "search": "Paths were searched with the potential PET-MAD (PET-MAD-S 1.6, learned from r²SCAN without spin), with D3(BJ) added. From 20 choices of reacting atoms it relaxed 191 poses with the bonds half made, tried to climb from 32 of them to saddles, and drove the bonds from 20 other starts, and found 14 paths, repeats included. The choices were of these sorts: at an OH bonded to three In, with that group's own hydrogen; at an OH bonded to two In, with that group's own hydrogen; at an OH bonded to two In, with the proton of a neighbour, an OH bonded to three In; at an OH bonded to three In, with the proton of a neighbour, an OH bonded to two In; at an O atom bonded to four In, with the proton of a neighbour, an OH bonded to two In; with the proton of an OH bonded to three In, the In keeping the bonds that it has; with the proton of an OH bonded to two In, the In keeping the bonds that it has. A second learned potential made 162 further searches for saddles. 5 of the lowest paths were then tried in DFT. The record gives one that runs downhill from the gas if there is one, and otherwise the lowest, preferring those without side reactions. Each saddle has a negative curvature in DFT, and was followed down on both sides. A lower path, or another reaction altogether, may exist.", "zero_point_terms": "They are harmonic, from the vibrations of 18 atoms at and around the reacting bonds, with all the others held. Each is for r²SCAN+rVV10's own states, and needn't suit a method whose value is between others.", "warnings": "The optimiser's points go through the program's interface for dynamics, which can warn of a trajectory's energy whenever the search jumps to an unrelated structure. A real change of electronic state at a given structure shows against its single point, and is then listed as a doubt."}, "known_errors": ["This sort of step missed our check against measurements. Against 4 measured apparent activation energies, of silanes with silica's OH and of water with Al–CH₃, with zero-point terms added, r²SCAN+rVV10 was off by 0.27 eV on average (31% of their mean size), and too low in 2. On the same structures the error was 0.26 eV (30%) in HSE06-D3(BJ), 0.28 eV (33%) in rev-vdW-DF2, 0.48 eV (56%) in RPBE. Of 5 differences over 0.3 eV between those cases, r²SCAN+rVV10 had the right sign in 3, and was off by 0.45 eV (55%) on average. One reference was measured in supercritical CO₂, and one is our slope through two measured rates. No barrier of a metal precursor, or on a nitride, was checked. As a rough test of energies, one molecule's ligand exchanges in r²SCAN+rVV10 released this share of a whole cycle's measured heat, which includes the film's condensation: 72% for Al₂O₃.", "In 97 random steps of this kind, searched with one potential, a second search with twice the tries found a path more than 0.1 eV lower, or one with no barrier, in 16, where barriers averaged 0.9 eV. Three slower ones hadn't ended, and neither search can find a mechanism that wasn't among its routes.", "On our structures, mostly of non-metals, VASP's single points repeated 133 of r²SCAN+rVV10's barriers to 0.008 eV on average (1% of their mean size), and 159 reaction energies to 0.012 eV (1%). A finer k-mesh moved such values by under 0.01 eV on average (under 1%), and by 0.17 eV at most.", "Energies are electronic ones, extrapolated to no smearing, with no zero-point, thermal or entropy terms and no spin–orbit coupling. They hold for this slab and coverage, and the slab's size wasn't varied for this case."], "doubts": ["Some of these results are doubtful; see the notes after them."], "reacting_bonds": {"site_and_mechanism": "with the proton of an OH bonded to three In, the In keeping the bonds that it has", "bonds_to_form": ["H135–N149"], "bonds_to_break": ["O129–H135"], "bonds_free_to_break_or_stay": ["In138–N149"]}, "outcome": "One saddle was found on the path. The path's largest rise is from the path's end to the products apart.", "values": [{"quantity": "barrier", "definition": "The energy of the saddle less that of the surface before the step.", "eV": {"r²SCAN+rVV10": 0.06, "HSE06-D3(BJ)": 0.12, "rev-vdW-DF2": 0.03, "RPBE": 0.06, "ωB97M-V": 0.16}, "agreement": "The slab's 4 methods with dispersion span 0.13 eV.", "zero_point_term_to_add_eV": {"r²SCAN+rVV10": -0.08}}, {"quantity": "reverse barrier", "definition": "The energy of the saddle less that of the path's end.", "eV": {"r²SCAN+rVV10": 0.06, "HSE06-D3(BJ)": 0.06, "rev-vdW-DF2": 0.08, "RPBE": 0.14, "ωB97M-V": 0.12}, "agreement": "The slab's 4 methods with dispersion span 0.06 eV.", "zero_point_term_to_add_eV": {"r²SCAN+rVV10": -0.13}}, {"quantity": "largest rise, with further reactions", "definition": "Each method's own largest rise from one state to a later one, between the reactants and the products, among the states that it calculated. In r²SCAN+rVV10 it's from the path's end to the products apart. It isn't that of the equation as written, since other bonds have changed too (in the surface after the step, In113–N140 parted).", "eV": {"r²SCAN+rVV10": 2.18, "HSE06-D3(BJ)": 2.3, "rev-vdW-DF2": 1.93, "RPBE": 1.04, "ωB97M-V": 2.26}, "agreement": "The slab's 4 methods with dispersion span 0.37 eV, or 17% of r²SCAN+rVV10's value.", "zero_point_term_to_add_eV": {"r²SCAN+rVV10": -0.06}}, {"quantity": "reaction energy, with further reactions", "definition": "The energy of the products apart less that of the surface before the step. It's negative where the step releases energy. The surface after was relaxed from this path's end, and may not be in its lowest form. It isn't that of the equation as written, since other bonds have changed too (in the surface after the step, In113–N140 parted).", "eV": {"r²SCAN+rVV10": 2.18, "HSE06-D3(BJ)": 2.3, "rev-vdW-DF2": 1.87, "RPBE": 0.97, "ωB97M-V": 2.26}, "agreement": "The slab's 4 methods with dispersion agree on the sign, and span 0.43 eV, or 20% of r²SCAN+rVV10's value. RPBE, without dispersion, has the same sign as r²SCAN+rVV10.", "zero_point_term_to_add_eV": {"r²SCAN+rVV10": -0.01}}, {"quantity": "reaction energy to the lowest product found", "definition": "The same equation's energy, to the lowest product of a separate search over sites and conformers, which a learned potential proposed and DFT relaxed. No path to that product was calculated. This case's series take this value. Its route or site, before it relaxed: with the In set on two O of the face's, in a search over the places beside its anchor. In it O126 is bonded to In113, In106 and In117; O127 is bonded to In138, In108, In117 and In107; In138 is bonded to O132, N149, O127 and O120.", "eV": {"r²SCAN+rVV10": 1.6, "HSE06-D3(BJ)": 1.78, "rev-vdW-DF2": 1.27, "RPBE": 0.08}, "agreement": "The slab's 3 methods with dispersion agree on the sign, and span 0.51 eV, or 32% of r²SCAN+rVV10's value. RPBE, without dispersion, has the same sign as r²SCAN+rVV10."}, {"quantity": "reaction energy before anything leaves", "definition": "The energy of the path's end less that of the surface before the step.", "eV": {"r²SCAN+rVV10": 0.0, "HSE06-D3(BJ)": 0.06, "rev-vdW-DF2": -0.05, "RPBE": -0.07, "ωB97M-V": 0.04}, "agreement": "The slab's 4 methods with dispersion disagree on the sign, and span 0.11 eV.", "zero_point_term_to_add_eV": {"r²SCAN+rVV10": 0.05}}, {"quantity": "desorption energy of what leaves, with further reactions", "definition": "The energy of the products apart less that of the path's end. It includes the surface's relaxation afterwards, and no barrier to it was searched for. It isn't that of the equation as written, since other bonds have changed too (in the surface after the step, In113–N140 parted).", "eV": {"r²SCAN+rVV10": 2.18, "HSE06-D3(BJ)": 2.24, "rev-vdW-DF2": 1.93, "RPBE": 1.04, "ωB97M-V": 2.22}, "agreement": "The slab's 4 methods with dispersion agree on the sign, and span 0.31 eV, or 14% of r²SCAN+rVV10's value. RPBE, without dispersion, has the same sign as r²SCAN+rVV10.", "zero_point_term_to_add_eV": {"r²SCAN+rVV10": -0.06}}], "rate_constants": {"about": "log₁₀ of rates in s⁻¹ over one saddle at one site, by harmonic transition-state theory. Each takes its method's energies, and r²SCAN+rVV10's quantum vibrations of the atoms that the zero-point terms cover, with those under 50 cm⁻¹ raised to that. The spread is that of the methods with dispersion. It isn't the whole error, since tunnelling, other paths, anharmonic motion and the other atoms' entropy are left out. None is given where a barrier is too low for the theory, or from a molecule that the method binds by under 3kT. They haven't been checked against measurements, and aren't rates of growth or etching.", "tables": [{"of": "From the surface before the step over the saddle. The products lie above this saddle, so the whole step can be far slower.", "rates": [{"celsius": 100, "log10_per_second": {"r²SCAN+rVV10": null, "HSE06-D3(BJ)": null, "rev-vdW-DF2": null, "RPBE": null, "ωB97M-V": 11.5}}, {"celsius": 200, "log10_per_second": {"r²SCAN+rVV10": null, "HSE06-D3(BJ)": null, "rev-vdW-DF2": null, "RPBE": null, "ωB97M-V": 11.8}}, {"celsius": 300, "log10_per_second": {"r²SCAN+rVV10": null, "HSE06-D3(BJ)": null, "rev-vdW-DF2": null, "RPBE": null, "ωB97M-V": 11.9}}, {"celsius": 400, "log10_per_second": {"r²SCAN+rVV10": null, "HSE06-D3(BJ)": null, "rev-vdW-DF2": null, "RPBE": null, "ωB97M-V": 12.1}}]}]}, "states": {"about": "All of these are r²SCAN+rVV10's, unless a key names another method. An atom's number is its place in the cell, and a bonded neighbour is any atom within about 1.3 times the sum of the covalent radii, which at a saddle can be a mere contact. Energies count from the surface before the step, with any arriving gas far away. An imaginary wavenumber is from DFT's curvature along a direction that the optimiser's model gave, so its size is a lower limit. A slab's gap and edges are those of the whole thin slab at its k-points, surface states and underside included, so they aren't the material's own. Where a molecule has no bound empty level, its LUMO is a state of its box. The dipole is the whole cell's, and is positive where its positive end is on top.", "in_order": [{"state": "the surface before the step", "is": "a minimum", "energy_eV": 0.0, "lengths_Å": {"H135–N149": 1.69, "O129–H135": 1.02, "In138–N149": 2.1}, "bonded_neighbours_Å": {"O129": "H135 1.02, In116 2.26, In108 2.29, In106 2.32", "H135": "O129 1.02", "In138": "O132 2.03, O126 2.13, N149 2.10, N140 2.14", "N149": "C148 1.46, C150 1.46, In138 2.10"}, "bader_charges_e": {"O129": -1.3, "H135": 0.6, "In138": 1.68, "N149": -1.16}, "gap_eV": {"r²SCAN+rVV10": 1.25, "HSE06-D3(BJ)": 2.13}, "band_edges_from_the_vacuum_eV": {"r²SCAN+rVV10": {"highest_filled": -5.27, "lowest_empty": -4.02}, "HSE06-D3(BJ)": {"highest_filled": -5.87, "lowest_empty": -3.74}}, "dipole_e_Å": -0.06}, {"state": "the path's start", "is": "a minimum", "energy_eV": 0.0, "lengths_Å": {"H135–N149": 1.68, "O129–H135": 1.02, "In138–N149": 2.11}}, {"state": "the saddle", "is": "a saddle", "energy_eV": 0.06, "lengths_Å": {"H135–N149": 1.3, "O129–H135": 1.22, "In138–N149": 2.15}, "angles_deg": {"O129–H135–N149": 176, "In138–N149–H135": 103}, "imaginary_wavenumber_per_cm": 758, "bonded_neighbours_Å": {"O129": "H135 1.22, In116 2.24, In108 2.26, In106 2.27", "H135": "O129 1.22, N149 1.30", "In138": "O132 2.02, O126 2.11, N140 2.13, N149 2.15", "N149": "H135 1.30, C148 1.47, C150 1.47, In138 2.15"}, "bader_charges_e": {"O129": -1.28, "H135": 0.56, "In138": 1.68, "N149": -1.16}, "gap_eV": {"r²SCAN+rVV10": 1.57, "HSE06-D3(BJ)": 2.47}, "dipole_e_Å": 0.15}, {"state": "the path's end", "is": "a minimum", "energy_eV": 0.0, "lengths_Å": {"H135–N149": 1.08, "O129–H135": 1.57, "In138–N149": 2.2}, "bonded_neighbours_Å": {"O129": "In116 2.20, In108 2.22, In106 2.23", "H135": "N149 1.08", "In138": "O132 2.01, O126 2.09, N140 2.11, N149 2.20", "N149": "H135 1.08, C148 1.47, C150 1.47, In138 2.20"}, "bader_charges_e": {"O129": -1.28, "H135": 0.51, "In138": 1.69, "N149": -1.16}, "gap_eV": {"r²SCAN+rVV10": 1.72, "HSE06-D3(BJ)": 2.63}, "dipole_e_Å": 0.38}, {"state": "the surface after the step", "is": "a minimum", "bonded_neighbours_Å": {"O129": "In108 2.14, In116 2.17, In106 2.17", "In138": "O132 1.93, O126 2.12, N140 2.03"}, "bader_charges_e": {"O129": -1.26, "In138": 1.56}, "gap_eV": {"r²SCAN+rVV10": 1.67, "HSE06-D3(BJ)": 2.65}, "band_edges_from_the_vacuum_eV": {"r²SCAN+rVV10": {"highest_filled": -5.53, "lowest_empty": -3.86}, "HSE06-D3(BJ)": {"highest_filled": -6.19, "lowest_empty": -3.54}}, "dipole_e_Å": 0.15}, {"state": "the leaving gas", "is": "a molecule of C₂H₇N", "lengths_Å": {"H135–N149": 1.01}, "bonded_neighbours_Å": {"H135": "N149 1.01", "N149": "H135 1.01, C148 1.45, C150 1.45"}, "bader_charges_e": {"H135": 0.34, "N149": -1.03}, "homo_lumo_gap_eV": {"r²SCAN+rVV10": 5.15, "HSE06-D3(BJ)": 5.6}}]}, "structures": {"about": "Positions in Å of the reacting groups and the atoms that hold them, with the vacuum along +z. The slab is periodic in its plane, so two bonded atoms may be printed a cell apart. The minima and saddles are r²SCAN+rVV10's.", "the path's start": "In106 -3.70 12.22 14.02; In108 -7.20 12.42 14.26; In116 -5.55 9.35 14.49; O126 -3.36 14.10 14.86; O129 -5.44 11.44 15.34; O132 -5.49 15.37 16.38; H135 -5.12 11.74 16.26; In138 -3.85 14.31 16.93; N140 -2.25 15.74 17.00; C148 -5.44 12.39 18.62; N149 -4.38 12.40 17.62; C150 -3.31 11.47 17.97; H151 -6.23 13.09 18.34; H152 -5.89 11.39 18.69; H153 -5.09 12.66 19.63; H154 -2.84 11.71 18.94; H155 -3.71 10.45 18.05; H156 -2.54 11.47 17.19", "the saddle": "In106 -3.72 12.20 14.02; In108 -7.17 12.41 14.28; In116 -5.55 9.37 14.51; O126 -3.35 14.10 14.85; O129 -5.42 11.45 15.33; O132 -5.48 15.39 16.38; H135 -4.99 11.87 16.40; In138 -3.85 14.32 16.89; N140 -2.21 15.66 17.04; C148 -5.55 12.34 18.47; N149 -4.46 12.34 17.48; C150 -3.39 11.40 17.86; H151 -6.33 13.04 18.15; H152 -5.99 11.33 18.53; H153 -5.21 12.62 19.47; H154 -2.94 11.66 18.82; H155 -3.80 10.39 17.93; H156 -2.62 11.40 17.08", "the path's end": "In106 -3.75 12.19 14.04; In108 -7.15 12.39 14.29; In116 -5.55 9.39 14.51; O126 -3.33 14.10 14.87; O129 -5.42 11.44 15.31; O132 -5.46 15.39 16.41; H135 -4.83 11.97 16.66; In138 -3.80 14.38 16.89; N140 -2.16 15.69 17.07; C148 -5.40 12.38 18.60; N149 -4.37 12.36 17.56; C150 -3.25 11.45 17.88; H151 -6.21 13.04 18.30; H152 -5.80 11.37 18.75; H153 -4.99 12.73 19.55; H154 -2.73 11.79 18.79; H155 -3.63 10.44 18.05; H156 -2.55 11.44 17.04"}, "notes_on_the_results": {"doubts": ["By the surface after the step, In113–N140 parted too. The equation doesn't show that, and the energies include it.", "This path's product lies 0.6 eV above the lowest that was found in r²SCAN+rVV10, so the rise to it is this path's alone, and the step's may be far lower."]}, "run_times": ["search for the lowest product with the learned potential PET-MAD and D3(BJ), 2 runs (156 to 166 atoms): 849 to 967 s each on 16 vCPUs (AMD EPYC).", "first guesses at the step's saddles with the learned potential PET-MAD and D3(BJ), 2 runs (156 to 166 atoms): 938 to 1,071 s each on 16 vCPUs (AMD EPYC).", "relaxations with a learned potential, and not DFT, 2 runs (146 to 156 atoms): 27 to 46 s each on one shared H100.", "checks of the proposed structures with the learned potential PET-MAD and D3(BJ), 3 runs (156 to 166 atoms): 84 to 301 s each on 8 vCPUs (AMD EPYC).", "r²SCAN+rVV10 relaxation in our DFT code, with the learned potential PET-MAD choosing the steps, 13 runs (138 to 156 atoms): 63 to 531 s each on 16 vCPUs (AMD EPYC, Intel Xeon).", "r²SCAN+rVV10 single point in our DFT code, with a search for lower electronic states, 18 runs (138 to 156 atoms): 74 to 2,173 s each on 16 vCPUs (AMD EPYC, AMD EPYC 9755, Intel Xeon, Intel Xeon 6975P-C).", "r²SCAN+rVV10 relaxation of a molecule in our DFT code, with the learned potential PET-MAD choosing the steps (28 atoms): 374 s on 16 vCPUs (Intel Xeon).", "r²SCAN+rVV10 single point of a molecule in our DFT code, with a search for lower electronic states (28 atoms): 30 s on 16 vCPUs (AMD EPYC).", "relaxations with the learned potential PET-MAD and D3(BJ), 2 runs (146 to 156 atoms): 92 to 282 s each on 16 vCPUs (AMD EPYC, Intel Xeon).", "search for the step's paths with the learned potential PET-MAD and D3(BJ) (156 atoms): 4,311 s on 16 vCPUs (Intel Xeon).", "searches for saddles and their ends with a learned potential, and not DFT, 3 runs (156 atoms): 15 to 275 s each on one shared H100.", "turning groups about their bonds, with no energies: 4 s on 4 vCPUs (AMD EPYC).", "r²SCAN+rVV10 search for saddles and their ends in our DFT code, with the learned potential PET-MAD choosing the steps (156 atoms): 2,234 s on 16 vCPUs (Intel Xeon).", "r²SCAN+rVV10 relaxation of a molecule in our DFT code, with the learned potential PET-MAD choosing the steps, 2 runs (10 atoms): 25 s each on 8 vCPUs (AMD EPYC, Intel Xeon).", "r²SCAN+rVV10 single point of a molecule in our DFT code, with a search for lower electronic states, 2 runs (10 atoms): 27 to 32 s each on 8 vCPUs (AMD EPYC, Intel Xeon).", "rev-vdW-DF2 single point in our DFT code, with a search for lower electronic states, 2 runs (146 to 156 atoms): 100 to 134 s each on 16 vCPUs (AMD EPYC, Intel Xeon).", "RPBE single point in our DFT code, with a search for lower electronic states, 2 runs (146 to 156 atoms): 76 to 191 s each on 16 vCPUs (Intel Xeon).", "HSE06-D3(BJ) single point in our DFT code, with a search for lower electronic states, 2 runs (146 to 156 atoms): 21 to 24 s each on one H100.", "rev-vdW-DF2 single point of a molecule in our DFT code, with a search for lower electronic states (10 atoms): 53 s on 8 vCPUs (Intel Xeon).", "RPBE single point of a molecule in our DFT code, with a search for lower electronic states (10 atoms): 31 s on 8 vCPUs (Intel Xeon).", "HSE06-D3(BJ) single point of a molecule in our DFT code, with a search for lower electronic states (10 atoms): 67 s on 8 vCPUs (Intel Xeon).", "ωB97M-V single point of a molecule in our DFT code, with a search for lower electronic states (10 atoms): 168 s on 8 vCPUs (Intel Xeon).", "ωB97M-V single point in our DFT code, with a search for lower electronic states (156 atoms): 43 s on one H100.", "rev-vdW-DF2 single points on 3 structures in our DFT code, with a search for lower electronic states (156 atoms): 676 s on 16 vCPUs (Intel Xeon).", "RPBE single points on 3 structures in our DFT code, with a search for lower electronic states (156 atoms): 211 s on 16 vCPUs (Intel Xeon 6975P-C).", "HSE06-D3(BJ) single points on 3 structures in our DFT code, with a search for lower electronic states (156 atoms): 1,568 s on 16 vCPUs (Intel Xeon).", "ωB97M-V single points on 3 structures in our DFT code, with a search for lower electronic states (156 atoms): 3,632 s on 16 vCPUs (AMD EPYC).", "r²SCAN+rVV10 force constants by finite differences in our DFT code, 4 runs (146 to 156 atoms): 701 to 3,104 s each on 16 vCPUs (AMD EPYC, Intel Xeon).", "r²SCAN+rVV10 force constants by finite differences in our DFT code (10 atoms): 571 s on 8 vCPUs (Intel Xeon)."]}